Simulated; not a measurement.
{"series": "Core levels after adsorption of the methylaluminium chlorides on bare amorphous InGaZnO₄", "what_changes": "the number of Cl", "about": "These values are gathered from the members' own records, and the series may have further members that aren't given here. A pair of members is compared in the methods that have both. The methods disagree on it if two put it in opposite orders, each by more than any stated margin, and it's otherwise too close to tell if one is within that margin. Signs are counted likewise. A percentage is null where the mean size is within the margin. Agreement between methods doesn't show that they're right.", "quantities": [{"quantity": "Al 2p3/2 binding energy from the clean face's vacuum level, in eV", "methods_and_checks": ["Plane-wave PAW DFT in VASP 6.6.1, as the difference of total energies with and without a core hole, corrected on a surface for the hole's periodic images. Each functional takes the same structure, which r²SCAN+rVV10 in our DFT code relaxed, mostly from a learned potential's proposal. Each element's binding energies are tied to one measured line, so the functionals' agreement on their size shows little, and it's their changes between members that test them. The runs have a frozen core, and on our test molecules r²SCAN's 2p shifts of Al, Si, P and S were on average 6 to 7% larger than all-electron PySCF's, by up to 0.6 eV, and some metals' were off by as large a share or more. A small shift whose initial- and final-state parts nearly cancel can be off by a larger one. A member with unlike atoms of an element gives the sort that its note names. Unless the quantity names an element, that atom can be of another element from one member to the next, as the one that binds comes first. Outside metals each face has its own zero, its vacuum level, so a change of binding energy between faces includes that of their potentials, and spectra wouldn't show it as it stands. Members can differ in their site and coverage, and their own records have the known errors."], "members": [{"member": "AlMe3", "note": "2p3/2 of Al in AlMe3, bonded to 3 C, and to O of the surface; its sort is unchecked against measurements", "r²SCAN": 78.79, "HSE06": 78.75, "PBEsol": 78.67}, {"member": "AlMe2Cl", "note": "2p3/2 of Al in AlMe2Cl, bonded to 2 C and Cl, and to O of the surface; its sort is unchecked against measurements", "r²SCAN": 79.14, "HSE06": 79.15, "PBEsol": 78.98}, {"member": "AlCl3", "note": "2p3/2 of Al in AlCl3, bonded to 3 Cl, and to 2 O of the surface; its sort is unchecked against measurements", "r²SCAN": 80.74, "HSE06": 80.73, "PBEsol": 80.41}], "agreement": {"margin": 0.1, "all methods": {"on_each_member's_sign": {"agree": 3, "disagree": 0}, "on_each_pair's_order": {"agree": 3, "disagree": 0}}, "HSE06 against r²SCAN": {"on_each_member's_sign": {"agree": 3, "disagree": 0}, "on_each_pair's_order": {"agree": 3, "disagree": 0}, "mean_difference": -0.0133, "mean_absolute_difference_as_percent_of_the_mean_size": 0.0, "mean_absolute_difference_in_changes_between_members_as_percent_of_their_mean_size": 2.6}, "PBEsol against r²SCAN": {"on_each_member's_sign": {"agree": 3, "disagree": 0}, "on_each_pair's_order": {"agree": 3, "disagree": 0}, "mean_difference": -0.203, "mean_absolute_difference_as_percent_of_the_mean_size": 0.3, "mean_absolute_difference_in_changes_between_members_as_percent_of_their_mean_size": 10.8}}}, {"quantity": "shift of the named atom's line from the free molecule's, in eV", "methods_and_checks": ["Plane-wave PAW DFT in VASP 6.6.1, as the difference of total energies with and without a core hole, corrected on a surface for the hole's periodic images. Each functional takes the same structure, which r²SCAN+rVV10 in our DFT code relaxed, mostly from a learned potential's proposal. Each element's binding energies are tied to one measured line, so the functionals' agreement on their size shows little, and it's their changes between members that test them. The runs have a frozen core, and on our test molecules r²SCAN's 2p shifts of Al, Si, P and S were on average 6 to 7% larger than all-electron PySCF's, by up to 0.6 eV, and some metals' were off by as large a share or more. A small shift whose initial- and final-state parts nearly cancel can be off by a larger one. A member with unlike atoms of an element gives the sort that its note names. Unless the quantity names an element, that atom can be of another element from one member to the next, as the one that binds comes first. Outside metals each face has its own zero, its vacuum level, so a change of binding energy between faces includes that of their potentials, and spectra wouldn't show it as it stands. Members can differ in their site and coverage, and their own records have the known errors."], "members": [{"member": "AlMe3", "note": "2p3/2 of Al in AlMe3, bonded to 3 C, and to O of the surface; counted from free AlMe3's Al bonded to 3 C; its sort is unchecked against measurements", "r²SCAN": -0.55, "HSE06": -0.55, "PBEsol": -0.65}, {"member": "AlMe2Cl", "note": "2p3/2 of Al in AlMe2Cl, bonded to 2 C and Cl, and to O of the surface; counted from free AlMe2Cl's Al bonded to 2 C and Cl; its sort is unchecked against measurements", "r²SCAN": -1.31, "HSE06": -1.28, "PBEsol": -1.39}, {"member": "AlCl3", "note": "2p3/2 of Al in AlCl3, bonded to 3 Cl, and to 2 O of the surface; counted from free AlCl3's Al bonded to 3 Cl; its sort is unchecked against measurements", "r²SCAN": -1.9, "HSE06": -1.91, "PBEsol": -1.99}], "agreement": {"margin": 0.1, "all methods": {"on_each_member's_sign": {"agree": 3, "disagree": 0}, "on_each_pair's_order": {"agree": 3, "disagree": 0}}, "HSE06 against r²SCAN": {"on_each_member's_sign": {"agree": 3, "disagree": 0}, "on_each_pair's_order": {"agree": 3, "disagree": 0}, "mean_difference": 0.00667, "mean_absolute_difference_as_percent_of_the_mean_size": 1.1, "mean_absolute_difference_in_changes_between_members_as_percent_of_their_mean_size": 3.0}, "PBEsol against r²SCAN": {"on_each_member's_sign": {"agree": 3, "disagree": 0}, "on_each_pair's_order": {"agree": 3, "disagree": 0}, "mean_difference": -0.09, "mean_absolute_difference_as_percent_of_the_mean_size": 7.2, "mean_absolute_difference_in_changes_between_members_as_percent_of_their_mean_size": 1.5}}}, {"quantity": "C 1s binding energy from the clean face's vacuum level, in eV", "methods_and_checks": ["Plane-wave PAW DFT in VASP 6.6.1, as the difference of total energies with and without a core hole, corrected on a surface for the hole's periodic images. Each functional takes the same structure, which r²SCAN+rVV10 in our DFT code relaxed, mostly from a learned potential's proposal. Each element's binding energies are tied to one measured line, so the functionals' agreement on their size shows little, and it's their changes between members that test them. The runs have a frozen core, and on our test molecules r²SCAN's 2p shifts of Al, Si, P and S were on average 6 to 7% larger than all-electron PySCF's, by up to 0.6 eV, and some metals' were off by as large a share or more. A small shift whose initial- and final-state parts nearly cancel can be off by a larger one. A member with unlike atoms of an element gives the sort that its note names. Unless the quantity names an element, that atom can be of another element from one member to the next, as the one that binds comes first. Outside metals each face has its own zero, its vacuum level, so a change of binding energy between faces includes that of their potentials, and spectra wouldn't show it as it stands. Members can differ in their site and coverage, and their own records have the known errors."], "members": [{"member": "AlMe3", "note": "1s of C in AlMe3, bonded to 3 H and Al, and to In of the surface; its sort is unchecked against measurements", "r²SCAN": 289.56, "HSE06": 289.63, "PBEsol": 289.6}, {"member": "AlMe2Cl", "note": "1s of C in AlMe2Cl, bonded to 3 H and Al; its sort is unchecked against measurements", "r²SCAN": 289.0, "HSE06": 289.08, "PBEsol": 289.04}], "agreement": {"margin": 0.1, "all methods": {"on_each_member's_sign": {"agree": 2, "disagree": 0}, "on_each_pair's_order": {"agree": 1, "disagree": 0}}, "HSE06 against r²SCAN": {"on_each_member's_sign": {"agree": 2, "disagree": 0}, "on_each_pair's_order": {"agree": 1, "disagree": 0}, "mean_difference": 0.075, "mean_absolute_difference_as_percent_of_the_mean_size": 0.0, "mean_absolute_difference_in_changes_between_members_as_percent_of_their_mean_size": 1.8}, "PBEsol against r²SCAN": {"on_each_member's_sign": {"agree": 2, "disagree": 0}, "on_each_pair's_order": {"agree": 1, "disagree": 0}, "mean_difference": 0.04, "mean_absolute_difference_as_percent_of_the_mean_size": 0.0, "mean_absolute_difference_in_changes_between_members_as_percent_of_their_mean_size": 0.0}}}, {"quantity": "shift from the substrate's own line, of a surface atom that the species has changed, in eV", "methods_and_checks": ["Plane-wave PAW DFT in VASP 6.6.1, as the difference of total energies with and without a core hole, corrected on a surface for the hole's periodic images. Each functional takes the same structure, which r²SCAN+rVV10 in our DFT code relaxed, mostly from a learned potential's proposal. Each element's binding energies are tied to one measured line, so the functionals' agreement on their size shows little, and it's their changes between members that test them. The runs have a frozen core, and on our test molecules r²SCAN's 2p shifts of Al, Si, P and S were on average 6 to 7% larger than all-electron PySCF's, by up to 0.6 eV, and some metals' were off by as large a share or more. A small shift whose initial- and final-state parts nearly cancel can be off by a larger one. A member with unlike atoms of an element gives the sort that its note names. Unless the quantity names an element, that atom can be of another element from one member to the next, as the one that binds comes first. Outside metals each face has its own zero, its vacuum level, so a change of binding energy between faces includes that of their potentials, and spectra wouldn't show it as it stands. Members can differ in their site and coverage, and their own records have the known errors."], "members": [{"member": "AlMe3", "note": "3d5/2 of surface In bonded to 4 O, and to C of the species; its sort is unchecked against measurements", "r²SCAN": -0.01, "HSE06": -0.06, "PBEsol": 0.03}, {"member": "AlMe2Cl", "note": "2p3/2 of surface Zn bonded to 3 O, and to Cl of the species; its sort is unchecked against measurements", "r²SCAN": 0.36, "HSE06": 0.36, "PBEsol": 0.37}, {"member": "AlCl3", "note": "2p3/2 of surface Zn bonded to 3 O, and to Cl of the species; its sort is unchecked against measurements", "r²SCAN": 0.53, "HSE06": 0.53, "PBEsol": 0.52}], "agreement": {"margin": 0.1, "all methods": {"on_each_member's_sign": {"agree": 2, "disagree": 0, "too_close_to_tell": 1}, "on_each_pair's_order": {"agree": 3, "disagree": 0}}, "HSE06 against r²SCAN": {"on_each_member's_sign": {"agree": 2, "disagree": 0, "too_close_to_tell": 1}, "on_each_pair's_order": {"agree": 3, "disagree": 0}, "mean_difference": -0.0167, "mean_absolute_difference_as_percent_of_the_mean_size": 5.6, "mean_absolute_difference_in_changes_between_members_as_percent_of_their_mean_size": 9.3}, "PBEsol against r²SCAN": {"on_each_member's_sign": {"agree": 2, "disagree": 0, "too_close_to_tell": 1}, "on_each_pair's_order": {"agree": 3, "disagree": 0}, "mean_difference": 0.0133, "mean_absolute_difference_as_percent_of_the_mean_size": 6.7, "mean_absolute_difference_in_changes_between_members_as_percent_of_their_mean_size": 9.3}}}, {"quantity": "Cl 2p3/2 binding energy from the clean face's vacuum level, in eV", "methods_and_checks": ["Plane-wave PAW DFT in VASP 6.6.1, as the difference of total energies with and without a core hole, corrected on a surface for the hole's periodic images. Each functional takes the same structure, which r²SCAN+rVV10 in our DFT code relaxed, mostly from a learned potential's proposal. Each element's binding energies are tied to one measured line, so the functionals' agreement on their size shows little, and it's their changes between members that test them. The runs have a frozen core, and on our test molecules r²SCAN's 2p shifts of Al, Si, P and S were on average 6 to 7% larger than all-electron PySCF's, by up to 0.6 eV, and some metals' were off by as large a share or more. A small shift whose initial- and final-state parts nearly cancel can be off by a larger one. A member with unlike atoms of an element gives the sort that its note names. Unless the quantity names an element, that atom can be of another element from one member to the next, as the one that binds comes first. Outside metals each face has its own zero, its vacuum level, so a change of binding energy between faces includes that of their potentials, and spectra wouldn't show it as it stands. Members can differ in their site and coverage, and their own records have the known errors."], "members": [{"member": "AlMe2Cl", "note": "2p3/2 of Cl in AlMe2Cl, bonded to Al, and to Zn of the surface; its sort is unchecked against measurements", "r²SCAN": 205.2, "HSE06": 205.23, "PBEsol": 205.12}, {"member": "AlCl3", "note": "2p3/2 of Cl in AlCl3, bonded to Al, and to Zn of the surface; its sort is unchecked against measurements", "r²SCAN": 204.58, "HSE06": 204.6, "PBEsol": 204.56}], "agreement": {"margin": 0.1, "all methods": {"on_each_member's_sign": {"agree": 2, "disagree": 0}, "on_each_pair's_order": {"agree": 1, "disagree": 0}}, "HSE06 against r²SCAN": {"on_each_member's_sign": {"agree": 2, "disagree": 0}, "on_each_pair's_order": {"agree": 1, "disagree": 0}, "mean_difference": 0.025, "mean_absolute_difference_as_percent_of_the_mean_size": 0.0, "mean_absolute_difference_in_changes_between_members_as_percent_of_their_mean_size": 1.6}, "PBEsol against r²SCAN": {"on_each_member's_sign": {"agree": 2, "disagree": 0}, "on_each_pair's_order": {"agree": 1, "disagree": 0}, "mean_difference": -0.05, "mean_absolute_difference_as_percent_of_the_mean_size": 0.0, "mean_absolute_difference_in_changes_between_members_as_percent_of_their_mean_size": 9.7}}}]}